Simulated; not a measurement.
{"formula": "BaZn2As2", "space_group": "Pnma", "property": "electronic permittivity and Born charges", "method": {"name": "HSE06 perturbation theory, with the ions held, on the structure from r²SCAN", "program": "dft", "known_error": "In our tests of HSE06 on 19 crystals without moments, the electronic permittivity was typically 2% from the measured one, and at worst 35% too low."}, "notes": ["The structure's stability wasn't tested in HSE06."], "caution": "Some of these results are doubtful; see the notes after them.", "structure": {"cell": {"a": 10.032, "b": 4.246, "c": 10.874}, "sites": [["Ba", "4c", 0.247, 0.25, 0.3262], ["Zn", "4c", 0.048, 0.25, 0.6172], ["Zn", "4c", 0.099, 0.25, 0.0505], ["As", "4c", 0.3504, 0.25, 0.0399], ["As", "4c", 0.4788, 0.25, 0.6595]], "relaxed_in": "r²SCAN", "starting_structure": "a measured one from the Crystallography Open Database"}, "values": {"electronic_permittivity": null, "refractive_index": null, "principal_refractive_indices": null, "birefringence": null, "reflectance_below_the_gap": null, "electronic_polarisability_Å3_per_formula_unit": null, "electronic_permittivity_tensor": null, "born_charges_e": null}, "ground_state": {"method": "r²SCAN", "program": "dft", "energy_above_hull_meV_per_atom": 0, "magnetic_order": "none"}, "notes_on_the_results": {"notes": ["The numbers that follow are only as calculated, and are too unsure to count as results. The response to a field didn't converge with the k-points of our usual mesh, and no finer one was run.", "Electronic permittivity ε∞, with the ions held: 10.92 along a, 10.80 along b and 11.16 along c, with a mean of 10.96. Well below the gap and above the vibrations, the mean gives a refractive index of 3.311, and the birefringence is 0.054.", "Born charges in e, as means over directions: Ba +2.93 (principal values +2.56, +2.96 and +3.28), Zn1 +1.86 (principal values +1.11, +1.85 and +2.64), Zn2 +1.86 (principal values +1.28, +1.95 and +2.34), As1 −3.28 (principal values −3.60, −3.23 and −3.01), As2 −3.37 (principal values −3.94, −3.35 and −2.84).", "Where the gap without exact exchange is narrow or closed, as it is here, HSE06's electronic permittivity can be far off.", "The remaining notes are on the crystal's structure and ground state.", "Learned potentials relaxed some other structures of this formula and put them higher, and DFT didn't calculate them, so one may still be lower.", "At its size, the gap in r²SCAN is typically 20 to 40% too narrow, by our tests, and can be under half the real one."]}, "run_times": {"this_property": ["HSE06 single point (20 atoms, 20 k-points): 33 s on 16 vCPUs (AMD EPYC).", "HSE06 DFPT permittivity and Born charges with their ground state (20 atoms, 20 k-points): 27 min on 32 vCPUs (AMD EPYC).", "Together these used 14 vCPU-hours."]}}